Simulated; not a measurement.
{"formula": "Tl2CdSnSe4", "space_group": "I-42m", "property": "relaxed structure and ground state", "method": {"name": "LDA", "program": "dft", "in_general": "The crystal is relaxed with density functional theory in a plane-wave PAW code, using LDA, the local density approximation, with spin. DFT starts from a learned potential's guess (PET-MAD or PET-OMat) where that lies near the starting structure, and from the starting structure too where the guess goes far. A few collinear magnetic orders are tried wherever a moment survives, and the relaxation keeps the starting symmetry unless such an order lowers it. All this is at 0 K, for perfectly ordered crystals, without zero-point energy, spin–orbit coupling, a Hubbard U or long-range dispersion forces.", "caveats": ["Spin–orbit coupling, which is left out, may narrow or close this gap. In our tests on 202 insulators with thallium, pooled over methods from PBE and r²SCAN to hybrids and G₀W₀, it took 0.15 eV off the gap in the median, and up to 1.0.", "Its PAW files were made for PBE, and in tests two programs' LDA formation energies typically differed by 0.01 eV per atom, and by 0.02 in oxides."]}, "values": {"volume_Å3_per_atom": 25.88, "density_g_per_cm3": 7.66, "formation_energy_eV_per_atom": -0.393, "band_gap_eV": 0.2, "least_direct_gap_eV": 0.2, "magnetic_order": "none"}, "structure": {"cell": {"a": 7.848, "c": 6.724}, "sites": [["Tl", "4c", 0, 0.5, 0], ["Cd", "2a", 0, 0, 0], ["Sn", "2b", 0, 0, 0.5], ["Se", "8i", 0.1785, 0.1785, 0.2618]], "relaxed_in": "LDA", "starting_structure": "a calculated one, made by putting other elements into a structure from the Materials Project or the Crystallography Open Database and relaxing it with the learned potential PET-OMat", "before_relaxation": {"space_group": "I-42m", "cell": {"a": 8.253, "c": 7.038}, "sites": [["Tl", "4c", 0, 0.5, 0], ["Cd", "2a", 0, 0, 0], ["Sn", "2b", 0, 0, 0.5], ["Se", "8i", 0.1704, 0.1704, 0.2661]]}}, "notes_on_the_results": {"notes": ["Relaxed Tl₂CdSnSe₄: space group I-42m, 8 atoms in the primitive cell, 25.88 Å³ per atom, 7.66 g/cm³", "Neighbours: Tl has 8 Se (4 at 3.30 and 4 at 3.38 Å) and 2 Tl at 3.36 Å. Cd has 4 Se at 2.65 Å [CdSe₄ tetrahedron, angles 97 to 116°]. Sn has 4 Se at 2.55 Å [SnSe₄ tetrahedron, angles 102 to 113°]. Se has 1 Sn at 2.55 Å, 1 Cd at 2.65 Å (Sn–Se–Cd 81°) and 4 Tl (2 at 3.30 and 2 at 3.38 Å). The shortest Cd–Sn distance is 3.36 Å, Tl–Cd 3.92 Å and Tl–Sn 3.92 Å.", "Formation energy: −0.393 eV per atom, from hcp Tl (space group P6_3/mmc), hcp Cd (space group P6_3/mmc), white Sn (space group I4_1/amd; LDA puts this form 18 meV per atom lower than grey Sn) and trigonal Se (space group P3_121).", "Magnetism: no moments survive from a start with parallel spins.", "Band gap (LDA): 0.20 eV, direct, at the zone-boundary point k = (1, 0, 0). Spin–orbit coupling, which is left out, may narrow or close this gap. In our tests on 202 insulators with thallium, pooled over methods from PBE and r²SCAN to hybrids and G₀W₀, it took 0.15 eV off the gap in the median, and up to 1.0. Here k is in the reciprocal axes of the conventional cell."]}, "run_times": {"this_calculation": ["The learned potential PET-MAD, first guess at the structure, which DFT may not use (8 atoms): 13 s on 4 vCPUs (AMD EPYC).", "LDA single point, 2 runs (8 atoms): 14 s (45 k-points, spin-polarised) and 42 s (6×6×6 k-mesh) on 4 vCPUs.", "LDA relaxation, 2 runs (8 atoms): 10 s (192 k-points, 2 steps) and 20 s (5×5×5 k-mesh, 7 steps) on 4 vCPUs (AMD EPYC).", "LDA single point with band energies, 2 runs (8 atoms, 5×5×5 k-mesh): 9 s (bands at 3 k-points) and 17 s (bands at 66 k-points) on 4 vCPUs (AMD EPYC).", "Together these used 8.3 vCPU-minutes."]}}